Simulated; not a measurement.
{"step": "CH2CH(CH2)O* → CH2CH(CH)O* + H*", "face": "Mo(321)", "about": "Part of a network of reactions for the thermal atomic layer deposition of Mo on itself. The slab was cut from the crystal at rev-vdW-DF2's lattice (a = 3.149 Å), and is 8.2 Å thick, with its lowest 45% of atoms held. It has narrow (110) terraces, between close-packed steps. In rev-vdW-DF2's tests of this slab with Cl, CO and an adatom, a finer k-mesh than the energies' moved an energy of adsorption by up to 0.02 eV (0.9%), a wider cell (where the site was the same) by 0.010 eV (0.5%), and more held layers by 0.007 eV (0.4%), where the percentages are of those energies' mean size.", "method": "Plane-wave PAW DFT in our DFT code. rev-vdW-DF2 made the structures and vibrations, from starts that learned potentials proposed, and r²SCAN+rVV10, optB88-vdW and RPBE are single points on those structures. optB88-vdW is close kin to rev-vdW-DF2, so their agreement shows little, and RPBE has no dispersion, so it binds large fragments too weakly. A star marks what is adsorbed. Each fragment is alone in its cell on a clean face, where a film that grows is crowded and rough. Energies are electronic, with no zero-point energy unless they say so. The slab is Mo66, with its lowest 30 atoms held, in a cell of 1.11 nm² by 25 Å, with a dipole correction. Its k-mesh is 2×2 shifted for structures and 3×3 for energies, which are extrapolated from a Gaussian smearing of 0.2 eV. Each energy had a search for lower electronic states. rev-vdW-DF2's also tested for a magnet, and the other methods have spin only where it found one. Wavenumbers are with the slab held still, so by the reduced mass the stretch of a bond to one of its atoms is too low, by up to about half where that atom is much the lighter. Reactants and products are each at their lowest found, and apart, from runs that aren't among those timed here. Atoms count as bonded within 1.22 times the sum of their covalent radii plus 0.1 Å, and hollows of different stacking aren't told apart.", "search": "The learned potential PET-MAD began 18 scans and 40 guesses with the bonds half made, and refined the lowest, which it also tried at 24 other places. Another learned potential climbed from 32 copies of the lowest tops. DFT tried 2 of the lowest paths, and a lower one may exist. Moves between sites and conformers are taken to be faster than the step. One calculator jumped between all these structures, which is the likely cause of any warning on its trajectory's energy.", "known_errors": ["Against 15 barriers of small molecules on Ru, Rh, Ir and NiAl, derived from measurements (three are those of functionals that match molecular beams, one of them RPBE), the mean absolute error was 0.41 eV (46% of the mean size) in rev-vdW-DF2, 0.50 (55%) in r²SCAN+rVV10, 0.35 (39%) in optB88-vdW and 0.16 (18%) in RPBE. On average rev-vdW-DF2 put the 7 from the gas 0.56 eV (77%) too low, the 5 splittings on the surface 0.29 eV (31%) too low and the 3 recombinations 0.28 eV (22%) too high. In rev-vdW-DF2, 29 differences between them of over 0.2 eV (0.87 on average) were 58% off, and 86% had the right sign. So rev-vdW-DF2 missed our pass mark (0.2 eV and 25%, with differences under 50% off and 85% right in sign). RPBE met it. Trends between faces are barely tested. No measured case had a halogen, a precursor or a large ligand, or was on Mo or a silicide.", "A random 162 steps were searched again on PET-MAD alone, about three times as hard and from another seed. In rev-vdW-DF2 its top was over 0.1 eV lower (about 14% of a typical barrier) in 24, and that much higher in 11. Only 10 of the lower ones were converged saddles that lead to the products, and those were at most 0.5 eV lower.", "As a test of the program alone, VASP made r²SCAN+rVV10 single points on the same structures for 1099 steps of smaller fragments without spin. Its barriers differed from our DFT code's by a mean 0.004 eV (0.6% of their mean size), and by at most 0.03."], "outcome": "The top is a saddle that was converged on DFT's forces, with a negative curvature along its mode. DFT relaxations from its two sides gave the structures before and after it. Those could stop at 0.05 eV/Å, so either may be a shelf and no true minimum.", "top_above_the_reactants_eV": {"rev-vdW-DF2": 0.84, "r²SCAN+rVV10": 0.98, "optB88-vdW": 0.95, "RPBE": 1.18, "range": "0.34 eV, 34% of their mean size (0.14 eV without RPBE)"}, "reaction_energy_eV": {"rev-vdW-DF2": -0.21, "r²SCAN+rVV10": -0.22, "optB88-vdW": -0.17, "RPBE": 0.14, "range": "0.36 eV, 195% of their mean size (0.05 eV without RPBE)", "signs": "differ, but only by RPBE's"}, "rates": {"about": "By transition-state theory, at kT/h over the highest in free energy of the top and the two sides, with no tunnelling, diffusion or count of equivalent paths. Where two fragments meet, a constant is per site, and is to be multiplied by both coverages. The adsorbate's atoms vibrate harmonically on a rigid slab, with imaginary modes and those under 50 cm⁻¹ raised to that, which understates the entropy of what is loosely bound.", "°C": [200, 300, 400], "forward": {"rev-vdW-DF2_zero_point_change_to_the_top_eV": -0.16, "rev-vdW-DF2_prefactor_over_the_top_at_300_°C_per_s": "3.8e+12", "log10_rate_constant_per_s": {"rev-vdW-DF2": [5.3, 6.6, 7.5], "r²SCAN+rVV10": [3.8, 5.4, 6.5], "optB88-vdW": [4.1, 5.6, 6.6], "RPBE": [1.7, 3.6, 5.0], "range": [3.6, 3.0, 2.5], "range_without_RPBE": [1.5, 1.2, 1.0]}}, "backward": {"rev-vdW-DF2_zero_point_change_to_the_top_eV": -0.04, "rev-vdW-DF2_prefactor_over_the_top_at_300_°C_per_s": "6.1e+12", "log10_rate_constant_per_s": {"rev-vdW-DF2": [2.0, 3.9, 5.2], "r²SCAN+rVV10": [0.5, 2.6, 4.2], "optB88-vdW": [1.2, 3.2, 4.6], "RPBE": [2.0, 3.9, 5.3], "range": [1.5, 1.3, 1.1], "range_without_RPBE": [1.5, 1.3, 1.0]}}}, "in_rev-vdW-DF2": {"apart": {"CH2CH(CH2)O*": "C to 2 Mo (×2); C to 1 Mo; O to 2 Mo", "CH2CH(CH)O*": "C to 3 Mo; C to 2 Mo; O to 3 Mo", "H*": "H to 2 Mo"}, "along_the_path": {"before": {"eV_against_the_top_on_the_structures_mesh": -0.47, "parting_C1–H2_Å": 1.13, "bonded": "C to 3 Mo; H to 1 Mo (×2); C to 2 Mo; O to 2 Mo"}, "top": {"eV_against_the_top_on_the_structures_mesh": 0.0, "parting_C1–H2_Å": 1.58, "bonded": "C to 3 Mo; H to 1 Mo (×3); C to 2 Mo; O to 2 Mo"}, "after": {"eV_against_the_top_on_the_structures_mesh": -0.98, "parting_C1–H2_Å": 3.05, "bonded": "C to 3 Mo; H to 2 Mo; C to 2 Mo; H to 1 Mo; O to 2 Mo"}}, "at_the_top": {"bonds_to_the_slab_Å": {"C1–Mo(s)": [2.23, 2.31, 2.39], "H2–Mo(s)": [1.82], "H3–Mo(s)": [2.15], "C6–Mo(s)": [2.42, 2.45], "H7–Mo(s)": [2.04], "O9–Mo(s)": [2.04, 2.19]}, "own_bonds_Å": {"C1–H3": 1.13, "C1–C4": 1.53, "C4–H5": 1.11, "C4–C6": 1.55, "C6–H7": 1.15, "C6–H8": 1.1, "C4–O9": 1.47}, "bader_charge_e": -1.74, "bader_charges_e": {"C1": -0.55, "H2": -0.16, "H3": -0.01, "C4": 0.45, "H5": 0.02, "C6": -0.4, "H7": -0.05, "H8": 0.02, "O9": -1.05}, "work_function_eV": {"clean": 4.45, "with_it": 4.31}, "d_band_centre_of_the_bonded_atoms_when_clean_eV": -0.2, "largest_move_of_a_slab_atom_Å": 0.23, "wavenumbers_cm-1": "1125i 187 199 276 333 394 418 455 509 562 595 650 824 871 910 989 1046 1074 1150 1241 1254 1381 1604 2399 2596 2878 2913", "structure_Å": "C1 0.00 0.00 0.63; H2 -1.53 0.24 0.98; H3 0.07 1.02 1.11; C4 0.64 -1.07 1.51; H5 0.76 -0.75 2.56; C6 1.99 -1.56 0.93; H7 2.72 -0.71 1.23; H8 2.42 -2.36 1.56; O9 -0.36 -2.15 1.53; Mo(s) 0.11 -0.67 -1.50; Mo(s) 1.02 1.70 -0.70; Mo(s) -1.80 -1.33 0.10; Mo(s) 2.12 -2.54 -1.31; Mo(s) 3.10 -0.13 -0.69; Mo(s) 0.11 -3.47 0.04"}}, "run_times": ["a search for a fragment's poses with the learned potential PET-MAD (75 atoms): 390 s on 16 vCPUs (AMD EPYC).", "a search for a step's saddles with the learned potential PET-MAD (75 atoms): 841 s on 16 vCPUs (Intel Xeon).", "rev-vdW-DF2 search for a saddle and its ends in our DFT code, with the learned potential PET-MAD choosing the steps (75 atoms): 760 s on 16 vCPUs (Intel Xeon).", "rev-vdW-DF2 relaxation of a slab in our DFT code (66 atoms): 29 s on 16 vCPUs (AMD EPYC).", "rev-vdW-DF2 single point on a slab in our DFT code, with a search for lower electronic states, 3 runs (66 to 75 atoms): 16 to 391 s each on 16 vCPUs (AMD EPYC, Intel Xeon).", "r²SCAN+rVV10 single point on a slab in our DFT code, with a search for lower electronic states, 2 runs (66 to 75 atoms): 117 to 539 s each on 16 vCPUs (AMD EPYC, Intel Xeon).", "optB88-vdW single point on a slab in our DFT code, with a search for lower electronic states, 2 runs (66 to 75 atoms): 36 to 82 s each on 16 vCPUs (AMD EPYC).", "RPBE single point on a slab in our DFT code, with a search for lower electronic states, 2 runs (66 to 75 atoms): 34 to 47 s each on 16 vCPUs (AMD EPYC).", "searches for saddles and their ends with a learned potential, and not DFT (75 atoms): 20 s on one shared H100.", "rev-vdW-DF2 force constants of an adsorbate by finite differences in our DFT code, 2 runs (75 atoms): 449 to 522 s each on 16 vCPUs (AMD EPYC)."]}